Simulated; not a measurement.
{"formula": "Ba2MgSi2O7", "space_group": "C2/c", "property": "point defect", "of": {"defect": "La on Ba's site"}, "method": {"name": "DD-RSH-CAM supercell at one k-point, with the atoms held where r²SCAN left them after a search in PBEsol, and corrected for its size", "program": "VASP 6.6.1, with our DFT code for the band gap and the permittivities, and pydefect 0.10.1 for the correction", "known_error": "Seventeen donors' levels were 0.19 eV from measured ones on average, but the six deeper than 0.1 eV were 0.4 off and the worst 1.7."}, "notes": ["Charges from +1 to −1 were calculated, in a supercell of 72 atoms whose images lie 9.6 Å apart. There, at one mean-value k-point, away from Γ, VASP relaxed eleven defect structures with PBEsol, and then, with r²SCAN, the best at each charge that the defect held. A relaxation stops, often at its first step in the second functional, once it is predicted to gain under 4 meV more in the first or 8 meV in the second, and that gain is counted. One that runs out of steps may have up to 50 meV left. The size correction (after Kumagai and Oba) uses a static permittivity of 7.3 to 9.7 by axis.", "VASP then ran DD-RSH-CAM on four of the defect's structures and on the perfect cell, with the atoms held. Those are the states that were stable in r²SCAN or might become so, with any other spin that lay lowest in PBEsol but that neither of the two could hold, and the hybrid hasn't tested any other charge. The valence-band top is the perfect cell's highest level, moved by r²SCAN's step from its k-point to the true top, and the gap of 8.5 eV is DD-RSH-CAM's by our DFT code. DD-RSH-CAM's share of exact exchange falls from 100% at short range to 35% at long range, which is the inverse of the crystal's electronic permittivity, and is half way between at 0.3 Å.", "Only the nearest neighbours are listed, so longer bonds may be left out.", "In our tests on nine oxides of Zn, Cd or main-group metals, DD-RSH-CAM's gap was always wider than the measured one, by 0.7 eV on average. So this gap may be too wide, and levels may lie nearer one edge or both than is given.", "The remaining notes are on the crystal's structure and ground state.", "The gap in r²SCAN is typically 20 to 30% too narrow, by our tests."], "caution": "Some of these results are doubtful; see the notes after them.", "structure": {"cell": {"a": 8.429, "b": 10.739, "c": 8.463, "beta": 110.77}, "sites": [["Ba", "8f", 0.2264, 0.0437, 0.4742], ["Mg", "4e", 0, 0.7417, 0.25], ["Si", "8f", 0.1145, 0.2835, 0.1367], ["O", "4e", 0, 0.3343, 0.25], ["O", "8f", 0.0291, 0.3523, 0.9551], ["O", "8f", 0.1105, 0.1337, 0.132], ["O", "8f", 0.1983, 0.1567, 0.7673]], "relaxed_in": "r²SCAN", "starting_structure": "a calculated one from the Materials Project"}, "values": {"host_band_gap_eV": 8.46, "stable_charges": null, "transition_levels": [{"charges": "+1/0", "above_valence_band_eV": null, "below_conduction_band_eV": null}]}, "ground_state": {"method": "r²SCAN", "program": "our DFT code", "energy_above_hull_meV_per_atom": 0, "magnetic_order": "none"}, "notes_on_the_results": {"notes": ["The study in r²SCAN has these doubts. At a charge of 0 the electron settles on La, whose empty 4f levels r²SCAN puts too low, so that charge's energy and levels aren't settled. The hybrid ran only on its structures, so a level beside a charge of 0 isn't settled here either.", "As the Fermi level rises through the gap, the defect's charge seems to go from +1 to 0. (+1/0) isn't settled, and came out 7.23 eV above the valence-band top and 1.23 eV below the conduction-band bottom. No negative state was found to be stable in the gap (but no starting structure put a second electron into the first one's distortion).", "Counting from the valence-band top, the study from r²SCAN's energies, in HSE06's gap of 6.3 eV, has (+1/0) at 4.30 eV. That puts (+1/0) 1.96 eV below HSE06's conduction-band bottom. That study's energy at a charge of 0 isn't plain r²SCAN's, whose self-interaction tends to spread a carrier. The trapped electron's energy is taken from its orbital, as calculated in the same structure without that carrier. Not all of that study's levels are settled.", "At a charge of +1, it has 8 O at 2.47 to 2.86 Å, where Ba had 8 O at 2.70 to 2.94 Å. At a charge of 0, with one unpaired electron and 65% of the atoms' spin on one La, it has 8 O at 2.59 to 2.86 Å, where Ba had 8 O at 2.70 to 2.94 Å.", "At a charge of −1, DD-RSH-CAM leaves a force of 0.8 eV/Å, net of any in the perfect cell, on an atom of a localised state that misses being stable by 0.26 eV, so that state might gain up to some tenths of an eV by relaxing. With self-interaction taken out, the study in r²SCAN traps an electron 1.96 eV from the conduction-band bottom, at a charge of 0. Methods can differ by half an eV or more on such a carrier, even on one structure.", "Where La has a partly filled d or f shell, its levels are less sure, since its structures and spins come from semilocal functionals, and a hybrid too can misplace such a shell. At a charge of −1 the extra electrons spread widely from each of the search's usual starting structures that settled in PBEsol, whose conduction band lies too low. So four distorted starting structures were relaxed again at a k-point where that band lies 0.29 eV higher. The lowest structure that kept those electrons localised was relaxed in r²SCAN at the usual k-point, and kept them there too.", "Another form of this crystal is 1 meV per atom lower, so this one may be unstable to a distortion that this supercell can't hold."]}, "run_times": {"this_property": ["Our DFT code, r²SCAN DFPT permittivity and Born charges with their ground state (24 atoms, 30 k-points, further k-points of its own for the field's response): 19 s on 16 vCPUs (AMD EPYC).", "Our DFT code, RPA@r²SCAN dielectric matrix at one q-point with its ground state (24 atoms, 2 k-points, 1,494 empty bands, 150 eV screening cutoff): 41 s on 16 vCPUs (AMD EPYC).", "Our DFT code, DD-RSH-CAM single point (24 atoms, 18 k-points): 57 s on 16 vCPUs (AMD EPYC).", "Our DFT code, DD-RSH-CAM's screened stand-in single point with band energies (24 atoms, 18 k-points, bands at 1 k-point): 85 s on 16 vCPUs (Intel Xeon).", "Our DFT code, r²SCAN single point (24 atoms, 30 k-points): 12 s on 4 vCPUs (AMD EPYC).", "Our DFT code, HSE06 single point with band energies (24 atoms, 18 k-points, bands at 1 k-point): 72 s on 16 vCPUs (AMD EPYC).", "Our DFT code, r²SCAN single point with band energies (24 atoms, 63 k-points, bands at 4 k-points): 9 s on 16 vCPUs (AMD EPYC).", "Our DFT code, r²SCAN DFPT Γ-point phonons, permittivity and Born charges with their ground state (24 atoms, 30 k-points, further k-points of its own for the field's response): 49 s on 16 vCPUs (AMD EPYC).", "pydefect, finite-size charge corrections, 19 runs: 2 to 3 s each on 4 vCPUs (AMD EPYC), summing to 43 s.", "Its runs, timed or not, include those on the perfect crystal, and the semilocal search for the defect's structures."]}}